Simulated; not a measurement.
{"formula": "CsBaSiO3(OH)", "space_group": "P2_1", "property": "electric field gradients and quadrupole couplings", "method": {"name": "r²SCAN", "program": "dft", "known_error": "In our tests on 74 crystals, 83 quadrupole couplings of various elements lay typically 10% from the measured ones, and within 25% four times in five, though small ones can be far off."}, "notes": ["The gradients are for atoms at rest. Vzz is the tensor's principal value of largest size. A coupling is the size of eQVzz/h, for the isotope's tabulated quadrupole moment Q (Stone, IAEA, INDC(NDS)-0833, 2021). A site's number counts its element's sites in the structure's order.", "Our tests had no ²H. Where water or a CH₃, NH₃ or NH₄ group turns, a measured coupling is an average, and can be far smaller.", "The remaining notes are on the crystal's structure and ground state.", "The gap in r²SCAN is typically 20 to 30% too narrow, by our tests."], "caution": "Some of these results are doubtful; see the notes after them.", "structure": {"cell": {"a": 5.817, "b": 8.637, "c": 6.394, "beta": 116.59}, "sites": [["Cs", "2a", 0.1465, 0, 0.3804], ["Ba", "2a", 0.4846, 0.2539, 0.915], ["H", "2a", 0.0011, 0.6608, 0.0955], ["Si", "2a", 0.1695, 0.4238, 0.2413], ["O", "2a", 0.0204, 0.0823, 0.7979], ["O", "2a", 0.0212, 0.7891, 0.9248], ["O", "2a", 0.2966, 0.3778, 0.5155], ["O", "2a", 0.3788, 0.4717, 0.1488]], "relaxed_in": "r²SCAN", "starting_structure": "a calculated one from the Alexandria database"}, "values": {"sites": {"Cs": {"Vzz_1e21_V_per_m2": -5.54, "asymmetry": 0.89, "isotope": "133Cs", "quadrupole_coupling_size_MHz": 0.459, "highest_NQR_line_MHz": 0.09}, "Ba": {"Vzz_1e21_V_per_m2": 12.4, "asymmetry": 0.9, "isotope": "137Ba", "quadrupole_coupling_size_MHz": 71.0, "highest_NQR_line_MHz": 40.0}, "H": {"Vzz_1e21_V_per_m2": 2.39, "asymmetry": 0.12, "isotope": "2H", "quadrupole_coupling_size_MHz": 0.165, "highest_NQR_line_MHz": 0.129}, "Si": {"Vzz_1e21_V_per_m2": 3.21, "asymmetry": 0.39}, "O1": {"Vzz_1e21_V_per_m2": 9.24, "asymmetry": 0.68, "Vzz_axis": "at 19° to the line to its nearest atom, an H", "isotope": "17O", "quadrupole_coupling_size_MHz": 5.72, "highest_NQR_line_MHz": 1.6}, "O2": {"Vzz_1e21_V_per_m2": 4.49, "asymmetry": 0.41, "Vzz_axis": "towards a neighbouring Si", "isotope": "17O", "quadrupole_coupling_size_MHz": 2.78, "highest_NQR_line_MHz": 0.809}, "O3": {"Vzz_1e21_V_per_m2": 3.85, "asymmetry": 0.14, "Vzz_axis": "towards a neighbouring Si", "isotope": "17O", "quadrupole_coupling_size_MHz": 2.38, "highest_NQR_line_MHz": 0.713}, "O4": {"Vzz_1e21_V_per_m2": 4.14, "asymmetry": 0.2, "Vzz_axis": "towards a neighbouring Si", "isotope": "17O", "quadrupole_coupling_size_MHz": 2.57, "highest_NQR_line_MHz": 0.764}}}, "ground_state": {"method": "r²SCAN", "program": "dft", "energy_above_hull_meV_per_atom": 50, "magnetic_order": "none"}, "notes_on_the_results": {"notes": ["By Löwdin's projections, O1's p orbital along the axis of Vzz holds 1.52 electrons, and the two across it 1.79 each on average; O2's p orbital along the axis of Vzz holds 1.63 electrons, and the two across it 1.75 each on average; O4's p orbital along the axis of Vzz holds 1.63 electrons, and the two across it 1.74 each on average. These counts move charge from anions to cations, so they compare only between sites with like neighbours, and to about 0.03 electron. In our tests such counts followed large changes of a gradient, but not always those of about 10%.", "Where the asymmetry is near 1, Vzz's sign and axis say little."]}, "run_times": {"this_property": ["r²SCAN single point with electric field gradients (16 atoms, 144 k-points): 17 s on 16 vCPUs (Intel Xeon).", "r²SCAN single point (16 atoms, 144 k-points): 10 s on 16 vCPUs (AMD EPYC).", "Together these used 7.2 vCPU-minutes."]}}